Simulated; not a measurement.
{"formula": "KNiRuBr6", "space_group": "P312", "property": "refractive index and optical absorption", "method": {"name": "r²SCAN+U+rVV10 by independent particles, moved to HSE06's gap, without excitons, local fields, phonons or spin–orbit coupling", "program": "dft", "known_error": "We have no test on magnets, and in our tests on 54 other crystals with direct gaps over 1.2 eV, it missed the refractive index measured below the gap by 3% on average."}, "notes": ["HSE06 can hold up moments and open a false gap in a compound that is really a metal, as many with one d electron or a mixed valence are.", "The onsets share the error of HSE06's gap. In our tests on 44 magnetic insulators of 3d metals, HSE06 missed the measured gap, mostly an edge of absorption, by 0.7 eV on average, and was usually too wide.", "The remaining notes are on the crystal's structure and ground state.", "r²SCAN+U+rVV10 can choose the wrong magnetic order, or give one to a crystal that really has none."], "caution": "Some of these results are doubtful; see the notes after them.", "values": {"refractive_index_at_long_wavelengths": 2.01, "electronic_permittivity": 4.05, "refractive_index_at_589_nm": 2.16, "refractive_index_at_589_nm_by_polarisation": {"across c": 2.22, "along c": 2.04}, "birefringence_at_long_wavelengths": 0.132, "birefringence_at_589_nm": 0.28, "abbe_number": null, "onset_of_direct_absorption_at_1_per_μm_eV": 2.03, "onset_above_band_gap_eV": 0.09, "onset_of_direct_absorption_at_10_per_μm_eV": 3.19, "direct_absorption_at_589_nm_per_μm": 2.4, "efficiency_of_an_ideal_solar_cell_0.5_μm_thick_by_direct_absorption_percent": 15.1}, "structure": {"cell": {"a": 6.532, "c": 7.177}, "sites": [["K", "1a", 0, 0, 0], ["Ni", "1d", "1/3", "2/3", 0.5], ["Ru", "1f", "2/3", "1/3", 0.5], ["Br", "6l", 0.3688, 0.0046, 0.2991]], "relaxed_in": "r²SCAN+U+rVV10 (U = 2.4 eV on Ni)", "starting_structure": "a calculated one from the Alexandria database"}, "ground_state": {"method": "r²SCAN+U+rVV10", "program": "dft", "energy_above_hull_meV_per_atom": 45, "magnetic_order": "antiferromagnetic"}, "notes_on_the_results": {"notes": ["Every transition is moved up by 1.35 eV, which makes the least direct gap 1.94 eV, as in HSE06. That is also its band gap.", "The transition across r²SCAN+U+rVV10's least direct gap is forbidden or nearly so: its Kane energy 2|p|²/m is under 0.01 eV. No transition at that point up to 3.0 eV higher has a mean Kane energy of 1 eV.", "Some polarisation reaches 1 per μm at 1.95 eV, and at 2.11 eV all of them do, a spread of 0.16 eV. By axis, it is first reached at 1.99 eV across c and 2.11 eV along c.", "Up to 9 eV, the mean ε₂, smoothed by 0.1 eV, has peaks of 0.73 at 2.4 eV, 1.7 at 3.5 eV, 4.4 at 5.5 eV and 2.4 at 7.6 eV.", "Light of 589 nm lies above the direct gap, so the index there is the real part of a complex one, which we haven't tested and which can change fast with the wavelength. The mean index doesn't rise from 656 nm to 486, where it is 2.14 and 1.95, so it has no Abbe number.", "Sunlight (AM1.5G) offers 16.0 mA/cm² above the band gap of 1.94 eV, of which a film 500 nm thick on a mirror, with no reflection at its front, absorbs 10.1. With only the radiative loss of a perfect absorber with that gap, a film's efficiency would be 15.1%. That is as uncertain as the absorption near the edge.", "The shift exceeds the gap that it corrects, so the strength of the absorption near the edge is uncertain. Where that absorption is strong, the index is uncertain too, even at long wavelengths. In a magnet one shift for all transitions is crude, and those within an ion's own shell, which colour many such crystals, are missing. Its magnetic order, with its orbitals, has less symmetry than the given structure, and so adds to any difference between polarisations. Domains, or warmth, would average that part out.", "The order of its spins splits polarisations that the given structure makes alike, so the spread of the onsets is unsure, and the birefringence may owe something to that order.", "The remaining notes are on the crystal's structure and ground state.", "In its magnetic order, a distortion strains the crystal by up to 0.5% and shifts atoms by up to 0.03 Å, which is averaged out in the structure that is given.", "The crystal has moments on Ru, which has no U, and in our tests on such compounds the gap in r²SCAN+U+rVV10 was typically a third of HSE06's.", "The ground state leaves out spin–orbit coupling, which is strong on Ru, and can change or remove the moments, and with them the order and any gap."]}, "run_times": {"this_property": ["HSE06 single point with band energies (18 atoms, 18 k-points, bands at 4 k-points, spin-polarised): 1.9 min on 16 vCPUs (Intel Xeon).", "r²SCAN+U+rVV10 single point with independent-particle optics (18 atoms, 96 k-points, 199 bands, k·p interpolation between the k-points, spin-polarised): 2.6 min on 16 vCPUs (Intel Xeon).", "r²SCAN+U+rVV10 single point with independent-particle optics (18 atoms, 96 k-points, 1 k-point for the optics, 49 empty bands, spin-polarised): 3.2 min on 16 vCPUs (Intel Xeon).", "Together these used 2.1 vCPU-hours."]}}